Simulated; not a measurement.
{"formula": "Ga8SbAs7", "space_group": "F-43m", "property": "self-trapping of a carrier as a small polaron", "of": {"carrier": "hole"}, "method": {"name": "r²SCAN supercell at one k-point, searched from several distortions in PBEsol, with the carrier's self-interaction avoided by taking its energy from an orbital of the distorted, neutral cell and its forces from a run with a twentieth of it", "program": "VASP 6.6.1, with our DFT code for the permittivities", "known_error": "In 34 cases in oxides and halides, of which only three were free holes, it agreed with measurement on whether a carrier traps itself."}, "notes": ["Only a few of the crystal's bonds and sites were distorted, so a trap elsewhere isn't ruled out.", "The values leave out spin–orbit coupling.", "The remaining notes are on the crystal's structure and ground state.", "With spin–orbit coupling a gap in r²SCAN is usually too narrow, so it needn't be nearer the real one than the gap without."], "caution": "The crystal's structure or ground state is in some doubt; see the notes after the results.", "structure": {"cell": {"a": 11.455}, "sites": [["Ga", "16e", 0.1295, 0.1295, 0.1295], ["Ga", "16e", 0.6247, 0.6247, 0.6247], ["Sb", "4a", 0, 0, 0], ["As", "4b", 0.5, 0.5, 0.5], ["As", "24g", 0.0001, 0.25, 0.25]], "relaxed_in": "r²SCAN", "starting_structure": "an ordered model of a disordered alloy, made by putting other elements into a structure from the Materials Project or the Crystallography Open Database and relaxing it with the learned potential PET-OMat"}, "values": {"trapping_energy_eV": 0.0}, "ground_state": {"method": "r²SCAN", "program": "our DFT code", "energy_above_hull_meV_per_atom": 18, "magnetic_order": "none"}, "notes_on_the_results": {"notes": ["The supercell has 64 atoms, and its images lie 11.5 Å apart. In that cell, at one mean-value k-point, away from Γ, VASP relaxed four starting distortions with PBEsol, in which none bound the hole, and then the likeliest of them with r²SCAN. In r²SCAN, at that k-point, the undistorted cell's highest filled orbital is 54% on As, 29% on Ga and 17% on Sb, counting only what lies within spheres about the atoms.", "No self-trapped hole was found. From the likeliest starting structure it spread too far to count as localised in both functionals, even when the forces that it exerts on the atoms were artificially increased. So the trapping energy is given as 0. A large polaron, wider than the cell, isn't ruled out.", "A starting distortion around a single atom was calculated for As, Ga and Sb. A lower state may have been missed, since the starting structures covered one of the two sites of Ga.", "The remaining notes are on the crystal's structure and ground state.", "Without spin–orbit coupling, a narrow gap in r²SCAN of a compound of Sb, Te, Hg or Tl can be too wide as well as too narrow."]}, "run_times": {"this_property": ["Our DFT code, r²SCAN single point (16 atoms, 3×3×3 k-mesh): 9 s on 4 vCPUs (Intel Xeon Platinum 8488C).", "Our DFT code, r²SCAN DFPT permittivity and Born charges with their ground state (16 atoms, 3×3×3 k-mesh): 7.4 min on 4 vCPUs (Intel Xeon Platinum 8175M).", "Our DFT code, r²SCAN DFPT Γ-point phonons with their ground state (16 atoms, 3×3×3 k-mesh): 15 min on 16 vCPUs (AMD EPYC)."]}}